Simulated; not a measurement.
{"formula": "MoNi8Ir2", "space_group": "P-1", "property": "relaxed structure and formation energy", "method": {"name": "r²SCAN", "program": "dft", "known_error": "On magnetic metals in our tests, it missed measured formation enthalpies by 0.08 eV per atom and volumes by 2% on average. Its competing phases and elements may have used any of our builds. Put on one zero, their energies agreed within 0.13 meV per atom in nine of ten, but about one magnetic run in fifty ended in another state."}, "notes": ["A learned potential took the relaxation's first steps, and DFT finished it. No distortion of lower symmetry was looked for, except any that an order of spins or orbitals brings, so the crystal may be unstable against one.", "The values with spin–orbit coupling rest on a further run, with no atom moved and the spins started along c. All the others leave it out.", "The hull is built from a list of measured and predicted phases of these elements, in the same method. Most of those were relaxed by a learned potential and then loosely by DFT, which in a few left the potential's cell as it was.", "In our tests the cohesive energies of 22 transition metals missed by 0.4 eV per atom on average, and a compound carries its elements' errors in proportion.", "The states at the Fermi level are averaged over about 0.1 eV.", "A label such as Ni1 counts that element's sites, in the structure's order.", "The formation energy is relative to bcc Mo, ferromagnetic fcc Ni and fcc Ir.", "Our list of phases has no other structure of this formula, so none was compared.", "r²SCAN can give a metal moments that are too large, or that the real one lacks, and can choose the wrong order."], "values": {"formation_energy_eV_per_atom": -0.004, "energy_above_hull_meV_per_atom": 94, "cohesive_energy_eV_per_atom": 5.2, "band_gap_eV": 0.0, "states_at_fermi_level_per_eV_per_atom": 1.01, "unenhanced_sommerfeld_coefficient_mJ_per_K2_per_mol_of_atoms": 2.38, "density_g_per_cm3": 12.25, "volume_Å3_per_atom": 11.71, "magnetic_order": "ferromagnetic", "kind_of_order_is_decided_in_this_method": true, "net_moment_μB_per_formula_unit": 4.61, "formation_energy_with_spin_orbit_eV_per_atom": -0.01, "band_gap_with_spin_orbit_eV": 0.0, "states_at_fermi_level_with_spin_orbit_per_eV_per_atom": 1.06, "dimensions_of_bonding": 3, "is_polar": false, "nearest_neighbours_Å": {"Ni–Ni": 2.48, "Ni–Ir": 2.5, "Mo–Ni": 2.52}, "neighbours": {"Mo": "10 Ni (2 at 2.52, 4 at 2.55 and 4 at 2.56 Å) and 2 Ir at 2.56 Å [cuboctahedron]", "Ni1": "9 Ni at 2.51 to 2.57 Å, 1 Mo at 2.52 Å and 2 Ir at 2.54 and 2.56 Å [cuboctahedron]", "Ni2": "3 Ir (1 at 2.50, 1 at 2.52 and 1 at 2.57 Å), 8 Ni at 2.51 to 2.59 Å and 1 Mo at 2.55 Å [cuboctahedron]", "Ni3": "8 Ni at 2.48 to 2.62 Å, 3 Ir (1 at 2.54 and 2 at 2.60 Å) and 1 Mo at 2.55 Å [cuboctahedron]", "Ni4": "8 Ni at 2.48 to 2.60 Å, 2 Ir at 2.55 and 2.59 Å and 2 Mo at 2.56 Å [cuboctahedron]", "Ir": "10 Ni at 2.50 to 2.60 Å, 1 Mo at 2.56 Å and 1 Ir at 2.59 Å [cuboctahedron]"}, "lowest_mixture_of_other_formulas": [{"formula": "Ni", "share_of_atoms": 0.727}, {"formula": "MoIr2", "space_group": "Pnma", "share_of_atoms": 0.273, "formation_energy_eV_per_atom": -0.361, "structure_is_from": "Alexandria"}], "energy_above_that_mixture_meV_per_atom": 94}, "structure": {"cell": {"a": 4.415, "b": 5.677, "c": 5.694, "alpha": 106.8, "beta": 105.1, "gamma": 97.19}, "sites": [["Mo", "1a", 0, 0, 0], ["Ni", "2i", 0.0899, 0.8181, 0.3616], ["Ni", "2i", 0.2754, 0.4533, 0.0879], ["Ni", "2i", 0.369, 0.2641, 0.4529], ["Ni", "2i", 0.4506, 0.0888, 0.8106], ["Ir", "2i", 0.1841, 0.6344, 0.73]], "relaxed_in": "r²SCAN", "before_relaxation": {"source": "a calculated one from the Alexandria database", "space_group": "P-1", "cell": {"a": 4.446, "b": 5.74, "c": 5.749, "alpha": 106.38, "beta": 105.32, "gamma": 97.78}, "sites": [["Mo", "1a", 0, 0, 0], ["Ni", "2i", 0.0906, 0.8187, 0.3622], ["Ni", "2i", 0.2751, 0.4554, 0.0893], ["Ni", "2i", 0.3654, 0.2664, 0.4513], ["Ni", "2i", 0.4511, 0.0892, 0.8129], ["Ir", "2i", 0.184, 0.6361, 0.7295]]}}, "run_times": {"relaxation_and_ground_state": ["The learned potential PET-OMat, first guess at the structure, which DFT may not use (11 atoms): 10 s on 4 vCPUs (Intel Xeon).", "r²SCAN single point (11 atoms, 80 k-points, spin-polarised): 30 s on 4 vCPUs (Intel Xeon).", "r²SCAN single point, 44 runs: from 8 s (11 atoms, 288 k-points, light settings) to 2.4 min (22 atoms, 378 k-points, spin-polarised) on 16 vCPUs, summing to 34 min.", "r²SCAN relaxation, 4 runs (spin-polarised): from 28 s (11 atoms, 324 k-points, 5 steps) to 4.3 min (22 atoms, 168 k-points, 6 steps) on 16 vCPUs, summing to 9.6 min.", "r²SCAN single point, 9 runs (spin-polarised, light settings): from 4.3 min to 9.3 min (both of those: 11 atoms, 288 k-points) on 16 vCPUs, summing to 58 min.", "r²SCAN single point with band energies, 3 runs (11 atoms, 704 k-points, spin-polarised): from 1.9 min to 3.3 min (both of those: bands at 305 k-points) on 16 vCPUs, summing to 8.4 min.", "r²SCAN single point with density of states (11 atoms, 175 k-points, 1,400-point k-mesh for the density of states, spin-polarised): 23 s on 16 vCPUs (AMD EPYC).", "r²SCAN+SOC single point with density of states (11 atoms, 175 k-points, 1,400-point k-mesh for the density of states): 1.8 min on 16 vCPUs (AMD EPYC).", "Together these used 30 vCPU-hours."]}}